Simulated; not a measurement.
{"formula": "Ba2BiSb2", "space_group": "Immm", "property": "phonon-limited electrical resistivity", "method": {"name": "An attempt at harmonic phonons and their coupling to the electrons by linear response in r²SCAN, without spin–orbit coupling", "program": "dft", "known_error": "In our tests, several metals that have been made had an imaginary phonon in PBEsol, and of the 48 that didn't, three had one in r²SCAN."}, "notes": ["The second relaxation and the linear response have no dispersion forces."], "values": {"resistivity_300K_microohm_cm": null}, "structure": {"cell": {"a": 4.771, "b": 7.622, "c": 10.057}, "sites": [["Ba", "4i", 0, 0, 0.2796], ["Bi", "2b", 0, 0.5, 0.5], ["Sb", "4g", 0, 0.2982, 0]], "relaxed_in": "r²SCAN+rVV10", "starting_structure": "a measured one from the Crystallography Open Database"}, "ground_state": {"method": "r²SCAN+rVV10", "program": "dft", "energy_above_hull_meV_per_atom": 0, "magnetic_order": "none"}, "notes_on_the_results": {"notes": ["No value is given. In r²SCAN it has an imaginary harmonic phonon, of 6.7i meV at q = (0.5, 0, 0) in the reciprocal axes of the cell that is given. The crystal may distort, or be held by its atoms' own motion, or the functional may be wrong. In that phonon, Sb has 50% of the atoms' mean square displacement and Bi 41%. That displacement is 49% along b and 47% along a. Of the mean square motion between Sb and its nearest neighbours (Bi and Sb), 99% is along the bonds and the rest across them. For the linear response, the crystal was first relaxed again in r²SCAN, where its volume is 2.0% larger. Spin–orbit coupling is left out, which may matter with Bi."]}, "run_times": {"this_property": ["r²SCAN single point (5 atoms, 45 k-points): 6 s on 4 vCPUs (AMD EPYC).", "r²SCAN relaxation (5 atoms, 256 k-points, 5 steps): 17 s on 4 vCPUs (AMD EPYC).", "r²SCAN relaxation (5 atoms, 540 k-points, 3 steps): 9 s on 16 vCPUs (AMD EPYC).", "r²SCAN DFPT electron–phonon coupling with its ground state, Boltzmann resistivity and Eliashberg equations, stopped early after an imaginary phonon (5 atoms, 432 k-points, 16-point q-mesh): 2.3 min on 60 vCPUs (AMD EPYC).", "Together these used 2.4 vCPU-hours."]}}